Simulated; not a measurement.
{"formula": "Sc6P2S3", "space_group": "C2/m", "property": "orbital make-up of the electronic states", "method": {"name": "r²SCAN, with Löwdin's projections of the states", "program": "our DFT code", "known_error": "In our tests on 61 crystals, our DFT code and VASP agreed within 0.05 eV on a centre and 1 point on a share nine times in ten, but another choice of orbitals often changes a share by 10 to 60% of itself, and typically moves a centre by 0.1 eV, or by 0.3 for an early metal's d and 0.7 for a metal's p."}, "notes": ["Our DFT code projects the states on free atoms' orbitals, made orthogonal by Löwdin's method, and our own script averages over energy, so counts and shares are approximate.", "A shell's centre is the mean energy of the middle 80% of its filled states, over all its element's atoms, and its marks are the means around their 10% and 90% points. Its count includes its share of the bonds, so a formally empty shell has one too.", "Energies are from the Fermi level, and states are counted down to −17 eV. A shell may have gaps between its marks, so its centre is a mean and needn't be a level. Weight in a distant band can pull a mark far out, and the centre too.", "Densities of states are of both spins, and are converged to about 5%, except beside narrow peaks and in dips. Those at the Fermi level are averaged over about 0.1 eV, so beside a steep edge they take in its tail.", "The rest of the states lies in shells that aren't named, such as most elements' outer s, or in no orbital, as between the atoms. Most metals' empty p shells aren't projected on, so their neighbours' counts and shares take in part of that weight.", "The d shell of Sc is wide enough to take in part of the neighbours' states, so its weight in the filled states and at the Fermi level can be too high."], "values": {"filled_shells": {"Sc 3d": {"electrons_per_atom": 1.9, "centre_eV": -2.94, "lower_mark_eV": null, "upper_mark_eV": -0.3}, "P 3p": {"electrons_per_atom": 4.1, "centre_eV": -3.54, "lower_mark_eV": -5.2, "upper_mark_eV": -2.7}, "S 3p": {"electrons_per_atom": 4.8, "centre_eV": -5.42, "lower_mark_eV": -6.5, "upper_mark_eV": -4.1}}, "states_at_the_fermi_level_per_eV_per_atom": 0.46, "mean_states_per_eV_per_atom_in_ranges_from_the_fermi_level": {"−1.5 to 0 eV": 0.36, "−0.3 to 0 eV": 0.44, "0 to 0.3 eV": 0.45, "0 to 1.5 eV": 0.7}, "shares_at_the_fermi_level_percent": {"Sc 3d": 87, "P 3p": 3, "S 3p": 2, "the rest": 8}, "states_at_the_fermi_level_per_eV_per_atom_of_its_element": {"Sc 3d": 0.73, "P 3p": 0.07, "S 3p": 0.041}}, "structure": {"cell": {"a": 6.362, "b": 11.001, "c": 6.406, "beta": 109.33}, "sites": [["Sc", "4i", 0.2406, 0, 0.2502], ["Sc", "8j", 0.2453, 0.1717, 0.7523], ["P", "4g", 0, 0.1665, 0], ["S", "2c", 0, 0, 0.5], ["S", "4h", 0, 0.3346, 0.5]], "relaxed_in": "r²SCAN", "starting_structure": "a calculated one from the Alexandria database"}, "ground_state": {"method": "r²SCAN", "program": "our DFT code", "energy_above_hull_meV_per_atom": 13, "magnetic_order": "none"}, "notes_on_the_results": {"notes": ["Part of Sc 3d lies far down, among the s bands, which pull its lower mark down to −8.3 eV, so that isn't given as a value.", "Within 1.5 eV of the Fermi level the density of states, per eV and atom and averaged over about 0.1 eV, is highest (1.16) at +1.40 eV. Unaveraged, it is under 0.002, as in a gap or a very light band, from about −2.42 to −1.47 eV."]}, "run_times": {"this_property": ["Our DFT code, r²SCAN single point with density of states (11 atoms, 294 k-points, 1,859-point k-mesh for the density of states): 39 s on 16 vCPUs (AMD EPYC)."]}}